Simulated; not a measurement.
{"formula": "SiN2", "space_group": "Pa-3", "property": "effective masses", "method": {"name": "r²SCAN without spin–orbit coupling or phonons, as the bare bands' conductivity masses, averaged over each edge's carriers at 300 K", "program": "The DFT code and BoltzTraP2 26.3.1", "known_error": "In our tests against HSE06 with spin–orbit coupling, r²SCAN's mean masses were 8% off for the electrons of 12 semiconductors and 13% off for the holes of nine, which were mostly too light."}, "notes": ["The distance to the next band is the least at one k-point, among the states within 0.1 eV of the edge.", "Coordinates of k are in the reciprocal axes of the conventional cell.", "The remaining notes are on the crystal's structure and ground state.", "The gap in r²SCAN is typically 20 to 30% too narrow, by our tests."], "values": {"electron_mass_mₑ": 0.67, "electron_density_of_states_mass_mₑ": 3.0, "effective_density_of_conduction_states_at_300_K_per_cm3": 1.3e+20, "conduction_bottom_at": "near k = (0.26, 0.26, 0.26)", "distance_to_the_next_conduction_band_eV": 0.61, "hole_mass_mₑ": 0.74, "hole_density_of_states_mass_mₑ": 4.0, "effective_density_of_valence_states_at_300_K_per_cm3": 2e+20, "valence_top_at": "near k = (0.31, 0, 0)", "distance_to_the_next_valence_band_eV": 0.0}, "structure": {"cell": {"a": 4.44}, "sites": [["Si", "4a", 0, 0, 0], ["N", "8c", 0.4043, 0.4043, 0.4043]], "relaxed_in": "r²SCAN", "starting_structure": "a calculated one from the Open Quantum Materials Database"}, "ground_state": {"method": "r²SCAN", "program": "dft", "energy_above_hull_meV_per_atom": 375, "magnetic_order": "none"}, "run_times": {"this_property": ["r²SCAN single point with band energies, 3 runs (12 atoms, 5×5×5 k-mesh): from 3 s (bands at 1 k-point) to 14 s (bands at 214 k-points) on 4 vCPUs (Intel Xeon), summing to 21 s.", "r²SCAN single point with band energies, 4 runs (12 atoms, 5×5×5 k-mesh): from 3 s (bands at 279 k-points) to 4 s (bands at 248 k-points) on 16 vCPUs, summing to 13 s.", "BoltzTraP2, band interpolation and Boltzmann transport (12 atoms, 6 bands, 749 irreducible k-points): 56 s on 4 vCPUs (AMD EPYC).", "Together these used 8.6 vCPU-minutes."]}}